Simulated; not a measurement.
{"formula": "CaCu2O4", "space_group": "Pmna", "property": "surface energy and band edges", "of": {"face": "(1 1 1)", "termination": "O, with Cu at 0.25 Å beneath it as cut"}, "method": {"name": "r²SCAN on a slab, with HSE06 for the band edges that are marked so", "program": "dft", "known_error": "In our tests on ten faces, ionisation energies were on average 0.4 eV off in HSE06 and 0.8 in r²SCAN, and up to 1.1 and 1.7 too low (MgO), and seven faces' affinities 0.3 and 0.4 eV off on average, and up to 0.9 and 1.2; the surface energy is untested."}, "notes": ["The band edges are the crystal's own, and leave out the face's states in the gap.", "The cut breaks 10.4 Ca–O (2.42 to 2.47 Å) and 3.5 Cu–O (1.82 Å) bonds per nm², for the two new faces together.", "The slab is bare and stoichiometric. A learned potential (PET-OMat) chose its cut and starting positions, from which r²SCAN relaxed it, with its middle held. A reconstruction may have been missed.", "The remaining notes are on the crystal's structure and ground state.", "In our tests on oxides and fluorides of Cu or Ag that is beyond divalent, the gap in r²SCAN was typically 45 to 65% narrower than HSE06's, which may itself be too wide."], "structure": {"cell": {"a": 5.255, "b": 3.939, "c": 8.232}, "sites": [["Ca", "2a", 0, 0, 0], ["Cu", "4h", 0, 0.3242, 0.3596], ["O", "4f", 0.2681, 0.5, 0], ["O", "4g", 0.25, 0.0998, 0.25]], "relaxed_in": "r²SCAN", "starting_structure": "a calculated one from the Alexandria database", "slab": {"atoms": 84, "thickness_A": 17.7, "surface_cell": {"a": 6.57, "b": 9.13, "gamma": 75.0}}}, "values": {"surface_energy_J_per_m2": 0.95, "ionisation_energy_eV": 6.43, "electron_affinity_eV": 5.27, "ionisation_energy_hse06_eV": 7.29, "electron_affinity_hse06_eV": 4.79, "gap_at_face_eV": 0.38, "filled_surface_states_above_valence_top_eV": 0.6, "empty_surface_states_below_conduction_bottom_eV": 0.19, "tensile_surface_stress_averaged_over_directions_N_per_m": 0.4, "outer_atoms_move_out_from_slab_middle_A": {"O": -0.16}}, "ground_state": {"method": "r²SCAN", "program": "dft", "energy_above_hull_meV_per_atom": 47, "magnetic_order": "none"}, "notes_on_the_results": {"notes": ["The remaining notes are on the crystal's structure and ground state.", "The crystal lies 47 meV per atom above another structure of this formula, one from the Materials Project in space group I4_1/a."]}, "run_times": {"this_property": ["The learned potential PET-OMat, first guess at the structure, which DFT may not use (14 atoms): 11 s on 4 vCPUs (Intel Xeon).", "The learned potential PET-OMat, screening and relaxations of candidate slabs, 3 runs (at most 128 atoms): from 67 s (1 face) to 5.8 min (12 faces) on 16 vCPUs, summing to 8.9 min.", "r²SCAN relaxation in a fixed cell, 7 runs (cell with vacuum): from 14 s (56 atoms, 6 k-points, 5 steps) to 2.1 min (70 atoms, 35 k-points, 5 steps) on 16 vCPUs, summing to 7.3 min.", "r²SCAN single point, 8 runs: from 20 s (14 atoms, 1,309 k-points) to 4.8 min (70 atoms, 77 k-points, cell with vacuum) on 16 vCPUs, summing to 8.9 min.", "r²SCAN single point, 4 runs: from 17 s (28 atoms, 36 k-points) to 73 s (42 atoms, 12 k-points, cell with vacuum) on 4 vCPUs (Intel Xeon), summing to 3.0 min.", "r²SCAN single point with band energies, 3 runs (cell with vacuum): from 68 s (84 atoms, 12 k-points, bands at 22 k-points) to 7.7 min (70 atoms, 77 k-points, bands at 22 k-points) on 16 vCPUs, summing to 11 min.", "r²SCAN single point with band energies, 2 runs (14 atoms, bands at 1 k-point): 12 s (64 k-points) and 13 s (108 k-points) on 4 vCPUs (Intel Xeon).", "HSE06 single point with band energies (14 atoms, 108 k-points, bands at 5 k-points): 32 s on 16 vCPUs (Intel Xeon).", "HSE06 single point, 3 runs (cell with vacuum): from 54 s (56 atoms, 6 k-points) to 3.6 min (42 atoms, 12 k-points) on 16 vCPUs, summing to 6.7 min.", "Together these used 12 vCPU-hours.", "These runs were for 3 cuts of its faces together."]}}